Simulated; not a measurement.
{"formula": "WMo2O6", "space_group": "P4_2/mnm", "property": "infrared spectrum", "method": {"name": "r²SCAN+U (U = 3 eV on W and 2.7 eV on Mo), from the harmonic vibrations at Γ and the Born charges, with those charges from Berry phases, and with the electronic permittivity in PBEsol+U (U = 4.38 eV on Mo and 6.2 eV on W)", "program": "dft", "known_error": "In our tests of r²SCAN on 200 measured infrared and Raman lines of 41 crystals, half of the frequencies were within 1.6% and nine in ten within 7%, soft ones worst, but no intensity was compared with a measurement; none of those tests was on a magnet."}, "notes": ["By symmetry, the optical modes are 4A1g + 2B1g + 4B2g + 6Eg, seen in Raman spectra alone; 4A2u + 8Eu, seen in infrared spectra alone; and A1u + 2A2g + 5B1u + B2u, seen in neither.", "Only a few kinds of bond are examined in naming a mode's motion, so it may also stretch others.", "The lines are at their harmonic, transverse frequencies. Stability away from Γ wasn't calculated. Intensities are areas, averaged over directions and for a mole of the formula as it's written. A relative one has the largest as 100, and is null where symmetry forbids the line. Brackets give the direction of the field that is absorbed. Only the main shares of the kinetic energy are given.", "The values leave out spin–orbit coupling.", "The remaining notes are on the crystal's structure and ground state.", "The gap in r²SCAN+U may be too narrow, but a U on Mo or W can also open a gap in a crystal that is really a metal.", "r²SCAN+U can choose the wrong magnetic order, or give one to a crystal that really has none."], "caution": "Some of these results are doubtful; see the notes after them.", "values": {"infrared_active_lines": 12, "strongest_line_cm-1": 602, "its_intensity_km_per_mol": 3648, "total_intensity_km_per_mol": 11681, "highest_polar_longitudinal_frequency_cm-1": 753, "lines": [{"frequency_cm-1": 83, "symmetry": "Eu (⊥ c)", "relative_intensity": 0, "raman_active": false, "kinetic_energy": "W 64%, Mo 24%"}, {"frequency_cm-1": 131, "symmetry": "B1g", "relative_intensity": null, "raman_active": true, "kinetic_energy": "O 100%"}, {"frequency_cm-1": 155, "symmetry": "Eg", "relative_intensity": null, "raman_active": true, "kinetic_energy": "Mo 89%"}, {"frequency_cm-1": 156, "symmetry": "B1u", "relative_intensity": null, "raman_active": false, "kinetic_energy": "Mo 50%, W 41%"}, {"frequency_cm-1": 201, "symmetry": "B1u", "relative_intensity": null, "raman_active": false, "kinetic_energy": "W 49%, Mo 35%, O 16%"}, {"frequency_cm-1": 214, "symmetry": "A2g", "relative_intensity": null, "raman_active": false, "kinetic_energy": "O 100%"}, {"frequency_cm-1": 225, "symmetry": "Eg", "relative_intensity": null, "raman_active": true, "kinetic_energy": "Mo 92%"}, {"frequency_cm-1": 228, "symmetry": "Eu (⊥ c)", "relative_intensity": 4, "raman_active": false, "kinetic_energy": "W 52%, Mo 41%"}, {"frequency_cm-1": 249, "symmetry": "B2g", "relative_intensity": null, "raman_active": true, "kinetic_energy": "Mo 90%"}, {"frequency_cm-1": 253, "symmetry": "A2u (∥ c)", "relative_intensity": 14, "raman_active": false, "kinetic_energy": "W 58%, Mo 26%, O 16%"}, {"frequency_cm-1": 254, "symmetry": "A1g", "relative_intensity": null, "raman_active": true, "kinetic_energy": "Mo 97%"}, {"frequency_cm-1": 262, "symmetry": "A1u", "relative_intensity": null, "raman_active": false, "kinetic_energy": "O 100%"}, {"frequency_cm-1": 272, "symmetry": "Eu (⊥ c)", "relative_intensity": 3, "raman_active": false, "kinetic_energy": "O 54%, Mo 41%"}, {"frequency_cm-1": 283, "symmetry": "Eu (⊥ c)", "relative_intensity": 7, "raman_active": false, "kinetic_energy": "O 39%, W 31%, Mo 30%"}, {"frequency_cm-1": 288, "symmetry": "Eg", "relative_intensity": null, "raman_active": true, "kinetic_energy": "O 94%"}, {"frequency_cm-1": 298, "symmetry": "B2u", "relative_intensity": null, "raman_active": false, "kinetic_energy": "O 100%"}, {"frequency_cm-1": 321, "symmetry": "Eu (⊥ c)", "relative_intensity": 34, "raman_active": false, "kinetic_energy": "O 85%"}, {"frequency_cm-1": 361, "symmetry": "A2u (∥ c)", "relative_intensity": 84, "raman_active": false, "kinetic_energy": "O 68%, Mo 32%"}, {"frequency_cm-1": 400, "symmetry": "A2g", "relative_intensity": null, "raman_active": false, "kinetic_energy": "O 100%"}, {"frequency_cm-1": 403, "symmetry": "B1g", "relative_intensity": null, "raman_active": true, "kinetic_energy": "O 100%"}, {"frequency_cm-1": 417, "symmetry": "B1u", "relative_intensity": null, "raman_active": false, "kinetic_energy": "O 89%"}, {"frequency_cm-1": 419, "symmetry": "Eg", "relative_intensity": null, "raman_active": true, "kinetic_energy": "O 90%"}, {"frequency_cm-1": 435, "symmetry": "Eu (⊥ c)", "relative_intensity": 9, "raman_active": false, "kinetic_energy": "O 93%"}, {"frequency_cm-1": 491, "symmetry": "Eg", "relative_intensity": null, "raman_active": true, "kinetic_energy": "O 98%"}, {"frequency_cm-1": 498, "symmetry": "A2u (∥ c)", "relative_intensity": 0, "raman_active": false, "kinetic_energy": "O 99%"}, {"frequency_cm-1": 507, "symmetry": "Eu (⊥ c)", "relative_intensity": 50, "raman_active": false, "kinetic_energy": "O 94%", "motion": "stretches W–O"}, {"frequency_cm-1": 509, "symmetry": "A1g", "relative_intensity": null, "raman_active": true, "kinetic_energy": "O 98%"}, {"frequency_cm-1": 521, "symmetry": "B1u", "relative_intensity": null, "raman_active": false, "kinetic_energy": "O 94%"}, {"frequency_cm-1": 602, "symmetry": "Eu (⊥ c)", "relative_intensity": 100, "raman_active": false, "kinetic_energy": "O 97%", "motion": "stretches W–O"}, {"frequency_cm-1": 604, "symmetry": "B2g", "relative_intensity": null, "raman_active": true, "kinetic_energy": "O 91%"}, {"frequency_cm-1": 611, "symmetry": "Eg", "relative_intensity": null, "raman_active": true, "kinetic_energy": "O 98%", "motion": "stretches W–O"}, {"frequency_cm-1": 648, "symmetry": "B2g", "relative_intensity": null, "raman_active": true, "kinetic_energy": "O 100%", "motion": "stretches W–O"}, {"frequency_cm-1": 652, "symmetry": "A1g", "relative_intensity": null, "raman_active": true, "kinetic_energy": "O 100%", "motion": "stretches W–O"}, {"frequency_cm-1": 668, "symmetry": "A2u (∥ c)", "relative_intensity": 15, "raman_active": false, "kinetic_energy": "O 97%", "motion": "stretches W–O"}, {"frequency_cm-1": 732, "symmetry": "B1u", "relative_intensity": null, "raman_active": false, "kinetic_energy": "O 91%", "motion": "stretches W–O"}, {"frequency_cm-1": 814, "symmetry": "A1g", "relative_intensity": null, "raman_active": true, "kinetic_energy": "O 100%", "motion": "stretches W–O"}, {"frequency_cm-1": 819, "symmetry": "B2g", "relative_intensity": null, "raman_active": true, "kinetic_energy": "O 99%", "motion": "stretches W–O"}]}, "structure": {"cell": {"a": 4.776, "c": 9.368}, "sites": [["W", "2a", 0, 0, 0], ["Mo", "4e", 0, 0, 0.3359], ["O", "4f", 0.2873, 0.2873, 0], ["O", "8j", 0.3106, 0.3106, 0.3477]], "relaxed_in": "r²SCAN+U (U = 3 eV on W and 2.7 eV on Mo)", "starting_structure": "a calculated one from the Alexandria database"}, "ground_state": {"method": "r²SCAN+U", "program": "dft", "energy_above_hull_meV_per_atom": 0, "magnetic_order": "antiferromagnetic"}, "notes_on_the_results": {"notes": ["HSE06 gave no electronic permittivity. The response to a field didn't converge with the k-points of our usual mesh, and no finer one was run. So PBEsol stood in for HSE06, with a U of 4.38 eV on Mo and 6.2 eV on W. In our tests PBEsol+U's value was 8 to 34% above HSE06's in seven magnets, and 81% in one with a narrow gap, so it doesn't compare well with another crystal's in HSE06.", "The second strongest line, at 361 cm⁻¹, is 84% as strong as the strongest, so a small error could make them change places.", "The Born charges, as means over directions and each element's atoms, are 8.38 for W, 3.63 for Mo and −2.61 for O. A line's dipole needn't follow from the mean Born charges, since their principal values run from 2.81 to 4.23 for Mo and from −4.83 to −0.95 for O.", "The remaining notes are on the crystal's structure and ground state.", "A U works against bonds between atoms of Mo or W, and favours moments in their place: in our tests with r²SCAN, it removed the pairs of MoO₂'s measured structure, and took the real La₂Mo₂O₇ from 9 to 67 meV per atom above the hull. Here such atoms have moments and lie near enough to bond, so those moments, the structure and any gap may be false, and the crystal may seem more stable than it is."]}, "run_times": {"this_property": ["r²SCAN+U finite-difference Γ-point phonons with their ground state (18 atoms, 64 k-points, spin-polarised): 4.5 min on 16 vCPUs (AMD EPYC).", "r²SCAN+U single point with Berry-phase polarisation, 3 runs (18 atoms, 108 k-points, spin-polarised): 2.1 to 2.5 min each on 4 vCPUs (AMD EPYC), summing to 7.2 min.", "r²SCAN+U single point with Berry-phase polarisation, 10 runs (18 atoms, 108 k-points, spin-polarised): 55 to 89 s each on 16 vCPUs (AMD EPYC), summing to 11 min.", "HSE06 single point (18 atoms, 18 k-points, spin-polarised): 30 s on 16 vCPUs (AMD EPYC).", "HSE06 DFPT permittivity and Born charges with their ground state (18 atoms, 18 k-points, spin-polarised): 14 min on 16 vCPUs (AMD EPYC).", "PBEsol+U single point, 2 runs (18 atoms, spin-polarised): 19 s (75 k-points) and 42 s (192 k-points) on 4 vCPUs (AMD EPYC).", "PBEsol+U single point with band energies (18 atoms, 192 k-points, bands at 46 k-points, spin-polarised): 20 s on 16 vCPUs (AMD EPYC).", "PBEsol+U single point with band energies, 3 runs (18 atoms, 192 k-points, spin-polarised): from 40 s (bands at 7 k-points) to 49 s (bands at 22 k-points) on 4 vCPUs (AMD EPYC), summing to 2.3 min.", "PBEsol+U DFPT permittivity and Born charges with their ground state (18 atoms, 18 k-points, spin-polarised): 93 s on 4 vCPUs (AMD EPYC).", "PBEsol+U DFPT permittivity and Born charges with their ground state (18 atoms, 64 k-points, 240-point k-mesh for the field's response in a reduced basis, spin-polarised): 3.4 min on 16 vCPUs (AMD EPYC).", "Together these used 9.8 vCPU-hours."]}}